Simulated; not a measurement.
{"formula": "K3NbBr2Cl6", "space_group": "C2/m", "property": "relaxed structure and formation energy", "method": {"name": "r²SCAN+rVV10", "program": "dft"}, "notes": ["The hull is built from a list of measured and predicted phases of these elements, in the same method. Most of those were relaxed by a learned potential and then loosely by DFT, which in a few left the potential's cell as it was.", "In our tests the cohesive energies of 22 transition metals missed by 0.4 eV per atom on average, and a compound carries its elements' errors in proportion.", "A label such as K1 counts that element's sites, in the structure's order.", "The formation energy is relative to bcc K, bcc Nb, solid Br₂ and Cl₂ molecules.", "Our list of phases has no other structure of this formula, so none was compared.", "The gap of a halide in r²SCAN+rVV10 is typically 25 to 35% too narrow, by our tests."], "values": {"formation_energy_eV_per_atom": -1.787, "energy_above_hull_meV_per_atom": 72, "cohesive_energy_eV_per_atom": 3.48, "band_gap_eV": 1.19, "gap_is_direct": true, "least_direct_gap_eV": 1.19, "density_g_per_cm3": 2.55, "volume_Å3_per_atom": 31.62, "magnetic_order": "none", "dimensions_of_bonding": 3, "is_polar": false, "nearest_neighbours_Å": {"Nb–Cl": 2.35, "K–Br": 3.13}, "neighbours": {"K1": "2 Br at 3.13 Å and 4 Cl at 3.17 Å", "K2": "4 Br (2 at 3.19 and 2 at 4.09 Å) and 4 Cl (2 at 3.28 and 2 at 3.29 Å) [distorted KBr₄Cl₄ hexagonal bipyramid]", "Nb": "6 Cl (2 at 2.35 and 4 at 2.37 Å) [NbCl₆ octahedron]", "Br": "5 K (1 at 3.13, 2 at 3.19 and 2 at 4.09 Å)", "Cl1": "1 Nb at 2.35 Å and 2 K at 3.29 Å", "Cl2": "1 Nb at 2.37 Å and 2 K at 3.17 and 3.28 Å"}, "lowest_mixture_of_other_formulas": [{"formula": "KNbCl6", "space_group": "C2/c", "share_of_atoms": 0.667, "formation_energy_eV_per_atom": -1.798, "structure_is_by_analogy": true}, {"formula": "KBr", "space_group": "Fm-3m", "share_of_atoms": 0.333, "formation_energy_eV_per_atom": -1.979, "structure_is_from": "the Materials Project"}], "energy_above_that_mixture_meV_per_atom": 72}, "structure": {"cell": {"a": 15.917, "b": 8.613, "c": 5.535, "beta": 90.62}, "sites": [["K", "2a", 0, 0, 0], ["K", "4f", 0.25, 0.25, 0.5], ["Nb", "2d", 0, 0.5, 0.5], ["Br", "4i", 0.1933, 0, 0.1056], ["Cl", "4i", 0.3813, 0, 0.7495], ["Cl", "8j", 0.0649, 0.3045, 0.7388]], "relaxed_in": "r²SCAN+rVV10", "before_relaxation": {"source": "a calculated one from the Alexandria database", "space_group": "C2/m", "cell": {"a": 16.248, "b": 9.051, "c": 5.868, "beta": 90.48}, "sites": [["K", "2a", 0, 0, 0], ["K", "4f", 0.25, 0.25, 0.5], ["Nb", "2d", 0, 0.5, 0.5], ["Br", "4i", 0.1855, 0, 0.1593], ["Cl", "4i", 0.3814, 0, 0.7357], ["Cl", "8j", 0.0621, 0.3127, 0.7313]]}}, "notes_on_the_results": {"notes": ["DFT reaches this structure both by itself and after a learned potential has taken the relaxation's first steps. No distortion of lower symmetry was looked for, except any that an order of spins or orbitals brings, so the crystal may be unstable against one.", "No moments survive from a start with parallel spins.", "The band gap is direct, at Γ."], "on_the_method": {"known_error": "On compounds with a large volume per atom in our tests, it missed measured formation enthalpies by 0.06 eV per atom and volumes by 1.7% on average. Its competing phases and elements may have used any of our builds. Put on one zero, their energies agreed within 0.13 meV per atom in nine of ten, but about one magnetic run in fifty ended in another state."}}, "run_times": {"relaxation_and_ground_state": ["The learned potential PET-MAD, first guess at the structure, which DFT may not use (12 atoms): 11 s on 4 vCPUs (AMD EPYC).", "r²SCAN+rVV10 single point, 2 runs (12 atoms, 24 k-points, spin-polarised): 13 to 28 s each on 4 vCPUs (Intel Xeon).", "r²SCAN+rVV10 single point (12 atoms, 120 k-points): 10 s on 16 vCPUs (Intel Xeon).", "r²SCAN+rVV10 relaxation, 2 runs (12 atoms): 7 s (18 k-points, 5 steps) and 12 s (24 k-points, 6 steps) on 16 vCPUs (Intel Xeon).", "r²SCAN+rVV10 single point with band energies (12 atoms, 24 k-points, bands at 62 k-points): 10 s on 16 vCPUs (Intel Xeon).", "r²SCAN+rVV10 single point with band energies (12 atoms, 24 k-points, bands at 5 k-points): 8 s on 4 vCPUs (Intel Xeon).", "Together these used 14 vCPU-minutes."]}}